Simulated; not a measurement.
{"formula": "C7H8BBrO3", "space_group": "P-1", "property": "refractive index and optical absorption", "method": {"name": "r²SCAN+rVV10 by independent particles, moved to HSE06's gap, without excitons, local fields, phonons or spin–orbit coupling", "program": "dft", "known_error": "In our tests on three crystals of molecules or rare-gas atoms the refractive index was 6 to 9% too high, partly because their relaxed cells are denser than the measured ones."}, "notes": ["Local fields, which are strong in a molecule or a molecular ion, would lower the index most along its bonds, and can halve the birefringence, though they hardly changed a carbonate's.", "The onsets rest on HSE06's gap, which is too narrow in such crystals, and leave out excitons, which lower a real edge and so take back much of that error, or reverse it. In our two tests, that gap lay 0.3 and 0.4 eV above the measured edge of absorption.", "Coordinates of k are in the reciprocal axes of the conventional cell.", "The remaining notes are on the crystal's structure and ground state.", "In a crystal of molecules, the gap in r²SCAN+rVV10 was typically 35 to 45% narrower than by G₀W₀ in our tests."], "values": {"refractive_index_at_long_wavelengths": 1.74, "electronic_permittivity": 3.03, "refractive_index_at_589_nm": 1.78, "refractive_index_at_589_nm_by_polarisation": {"at 31° from b": 1.52, "at 32° from a": 1.84, "at 44° from c": 1.96}, "birefringence_at_long_wavelengths": 0.393, "birefringence_at_589_nm": 0.437, "abbe_number": 23, "onset_of_direct_absorption_at_1_per_μm_eV": 4.32, "onset_above_band_gap_eV": 0.08, "onset_of_direct_absorption_at_10_per_μm_eV": 4.41, "direct_absorption_at_589_nm_per_μm": 0, "efficiency_of_an_ideal_solar_cell_0.5_μm_thick_by_direct_absorption_percent": 0.0}, "structure": {"cell": {"a": 7.395, "b": 7.8, "c": 8.143, "alpha": 69.29, "beta": 70.87, "gamma": 87.76}, "sites": [["C", "2i", 0.0064, 0.2521, 0.321], ["C", "2i", 0.0578, 0.7446, 0.3716], ["C", "2i", 0.067, 0.2203, 0.4753], ["C", "2i", 0.0658, 0.2206, 0.0263], ["C", "2i", 0.1727, 0.6853, 0.6786], ["C", "2i", 0.2349, 0.681, 0.3723], ["C", "2i", 0.2937, 0.6514, 0.5242], ["H", "2i", 0.0139, 0.7693, 0.2515], ["H", "2i", 0.0617, 0.8756, 0.9191], ["H", "2i", 0.0332, 0.3595, 0.9552], ["H", "2i", 0.1836, 0.181, 0.929], ["H", "2i", 0.2229, 0.6662, 0.7943], ["H", "2i", 0.343, 0.1291, 0.2391], ["H", "2i", 0.4343, 0.6076, 0.523], ["H", "2i", 0.4168, 0.0401, 0.6492], ["B", "2i", 0.2617, 0.1398, 0.487], ["O", "2i", 0.1314, 0.2157, 0.1744], ["O", "2i", 0.3008, 0.105, 0.6469], ["O", "2i", 0.3924, 0.1024, 0.3416], ["Br", "2i", 0.4024, 0.6384, 0.158]], "relaxed_in": "r²SCAN+rVV10", "starting_structure": "a measured one from the Crystallography Open Database"}, "ground_state": {"method": "r²SCAN+rVV10", "program": "dft", "energy_above_hull_meV_per_atom": 222, "magnetic_order": "none"}, "notes_on_the_results": {"notes": ["Every transition is moved up by 0.80 eV, which makes the least direct gap 4.27 eV, as in HSE06. The band gap in HSE06 is 4.24 eV, and without phonons nothing is absorbed between the two.", "The transition across r²SCAN+rVV10's least direct gap, at the zone-boundary point k = (0, 0.5, 0.5), is forbidden or nearly so: its Kane energy 2|p|²/m is under 0.01 eV. The first transition at that point whose mean Kane energy is 1 eV or more lies 0.29 eV higher.", "Some polarisation reaches 1 per μm at 4.30 eV, and at 4.54 eV all of them do, a spread of 0.24 eV. The first polarisation lies at 12° from c and the last at 54° from a, 78° apart.", "Up to 11 eV, the mean ε₂, smoothed by 0.1 eV, has 6 peaks, of which the lowest in energy and the most prominent are 2.5 at 4.6 eV, 6.2 at 5.6 eV, 2.3 at 6.6 eV and 2.4 at 8.7 eV.", "The remaining notes are on the crystal's structure and ground state.", "Its volume ends 6% smaller than in the measured structure from which it began. The calculation leaves out thermal and zero-point expansion."]}, "run_times": {"this_property": ["HSE06 single point with band energies (40 atoms, 12 k-points, bands at 4 k-points): 20 s on 16 vCPUs (AMD EPYC).", "r²SCAN+rVV10 single point with independent-particle optics (40 atoms, 45 k-points, 163 bands, k·p interpolation between the k-points): 26 s on 16 vCPUs (AMD EPYC).", "r²SCAN+rVV10 single point with independent-particle optics (40 atoms, 45 k-points, 1 k-point for the optics, 57 empty bands): 25 s on 16 vCPUs (AMD EPYC).", "Together these used 19 vCPU-minutes."]}}